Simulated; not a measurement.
{"formula": "PtSeS", "space_group": "P3m1", "property": "Bader charges", "method": {"name": "r²SCAN+rVV10, with Bader's analysis of the density", "program": "our DFT code", "known_error": "In our tests on over 100 crystals, our DFT code's and VASP's mean charges of an element differed by 0.01 e in the median, and by about 0.3 e at most, in perchlorates, where our DFT code's match a calculation with all the electrons."}, "notes": ["A Bader charge is not an oxidation state: in a salt it's usually smaller, and in an alloy it also counts how the atoms share the space.", "Our own script averages the atoms' charges, and gives any maximum of the density on a bond between two like atoms of a non-metal or metalloid to those atoms.", "The values leave out spin–orbit coupling."], "caution": "The crystal's structure or ground state is in some doubt; see the notes after the results.", "values": {"mean_charges_e": {"Pt": 0.34, "Se": -0.01, "S": -0.33}, "mean_basin_volumes_Å3": {"Pt": 17.0, "Se": 22.0, "S": 20.5}}, "structure": {"cell": {"a": 3.641, "c": 5.179}, "sites": [["Pt", "1a", 0, 0, 0], ["Se", "1b", "1/3", "2/3", 0.256], ["S", "1c", "2/3", "1/3", 0.7678]], "relaxed_in": "r²SCAN+rVV10", "starting_structure": "a calculated one from the Materials Project"}, "ground_state": {"method": "r²SCAN+rVV10", "program": "our DFT code", "energy_above_hull_meV_per_atom": 11, "magnetic_order": "none"}, "notes_on_the_results": {"notes": ["The remaining notes are on the crystal's structure and ground state.", "In r²SCAN+rVV10, a gap as narrow as this crystal's is often half the real one, or less."]}, "run_times": {"this_property": ["Our DFT code, r²SCAN+rVV10 single point with Bader charges (3 atoms, 700 k-points): 7 s on 4 vCPUs (AMD EPYC)."]}}